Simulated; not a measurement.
{"formula": "Co2FeCl6", "space_group": "Ibam", "property": "magnetic ordering temperature, exchange couplings and magnons", "method": {"name": "r²SCAN+U+rVV10 (U = 2.3 eV on Co and 2.5 eV on Fe) fit to collinear orders' energies, with a classical Monte Carlo", "program": "The DFT code and UppASD 6.0.2", "known_error": "On oxides and fluorides with a U it was mostly too low, and came within a quarter of the measured ordering temperature for 7 of 9 in our first test but only 1 of 11 in a second, where it gave 0.1 to 2 times the measured one, and it was far too high for a ferromagnetic iodide."}, "notes": ["The couplings are from the energies of collinear orders, with the relaxed crystal held. 13 runs were made, in cells of up to 36 atoms. The k-meshes have 12 to 24 points.", "The magnons are from linear spin-wave theory without anisotropy.", "The Curie–Weiss temperature is much rougher than an ordering temperature, and can have the wrong sign where couplings compete.", "A coupling's neighbours are the number of such pairs that an atom of its first site has, on average.", "With a U the couplings and magnons may still be too strong. Classical spins order too low, which can hide that in the temperature.", "The remaining notes are on the crystal's structure and ground state.", "In our tests on five chlorides and bromides, the gap in r²SCAN with a U was up to 1.5 eV too narrow.", "r²SCAN+U+rVV10 can choose the wrong magnetic order, or give one to a crystal that really has none."], "caution": "The crystal's structure or ground state is in some doubt; see the notes after the results.", "values": {"neel_temperature_K": 53, "mean_field_temperature_K": 87, "curie_weiss_temperature_K": -89, "model_keeps_the_order": true, "magnon_bandwidth_meV": 15, "fastest_magnon_speed_km_per_s": 4.8, "slowest_magnon_speed_km_per_s": 3.5, "mean_spins_with_what_they_induce_μB": {"Co": 3.0, "Fe": 4.0}, "chief_couplings": [{"pair": "Co–Co", "distance_Å": 3.54, "neighbours": 2, "spins": "opposed", "J_meV": -5.38}, {"pair": "Co–Fe", "distance_Å": 3.81, "neighbours": 2, "spins": "opposed", "J_meV": -5.95}, {"pair": "Fe–Fe", "distance_Å": 5.94, "neighbours": 2, "spins": "parallel", "J_meV": -0.62}]}, "structure": {"cell": {"a": 6.071, "b": 12.752, "c": 11.881}, "sites": [["Co", "8j", 0.1183, 0.1787, 0], ["Fe", "4a", 0, 0, 0.25], ["Cl", "8j", 0.2455, 0.348, 0], ["Cl", "16k", 0.2473, 0.3906, 0.3384]], "relaxed_in": "r²SCAN+U+rVV10 (U = 2.3 eV on Co and 2.5 eV on Fe)", "starting_structure": "a calculated one from the Alexandria database"}, "ground_state": {"method": "r²SCAN+U+rVV10", "program": "dft", "energy_above_hull_meV_per_atom": 93, "magnetic_order": "antiferromagnetic"}, "notes_on_the_results": {"notes": ["They are fitted to E = −Σ J e·e over pairs of unit vectors, so a positive J favours parallel spins. There are 7 couplings, out to 6.1 Å, which take in those of longer bonds. Of the couplings, 4 are too small to tell from none, and taken as none. The fit misses the energies by 0.09 meV per spin, where those energies span 23 meV per spin.", "All of one atom's couplings add up to: Co +22.7, Fe +22.5 meV. In such a sum each counts as positive where it favours this order. In the model, parallel spins lie 23 meV per spin above this order, with the structure held.", "In the model this order is stable against every small turn, so no spiral, canting or other order lies lower.", "With the same couplings, quantum spins that all had one S would have mean-field and Curie–Weiss temperatures (S + 1)/S times as large as these classical ones. But the model's moments differ in size, and if the real spins do too, no such factor holds.", "The remaining notes are on the crystal's structure and ground state.", "The crystal's relaxation moved far from the starting structure.", "The crystal's relaxation began in space group C2/c with 18 atoms in the primitive cell, and ended within 0.03 Å of the higher symmetry of space group Ibam."]}, "run_times": {"this_property": ["r²SCAN+U+rVV10 single point, 13 runs (spin-polarised): from 14 s (18 atoms, 24 k-points) to 94 s (36 atoms, 12 k-points) on 16 vCPUs, summing to 7.5 min.", "UppASD, classical Heisenberg Monte Carlo temperature scan with the model's ground state and spin waves (12 spins and 28 couplings per cell, supercells of some thousands of spins): 21 s on 16 vCPUs (AMD EPYC).", "Together these used 2.1 vCPU-hours."]}}